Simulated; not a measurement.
{"formula": "Cs2HgSn3S8", "space_group": "P2_12_12_1", "property": "the gap and the moments in a hybrid functional", "method": {"name": "a hybrid functional, starting from the crystal as relaxed in r²SCAN+rVV10", "program": "dft", "settings": {"hybrid": "B3LYP"}, "run_in": "B3LYP", "as_run": ["The DFT code calculated the crystal as relaxed in r²SCAN+rVV10, with no atom moved, in B3LYP, which has 20% exact exchange at every range, with parameters fitted to molecules."], "in_general": "Bands and any moments are made self-consistent in the hybrid from the ground state's magnetic order, with atoms held and without spin–orbit coupling. The less a crystal screens, the more exact exchange it needs. In our tests against 125 nonmagnetic solids' measured gaps, HSE06 was mostly nearer where PBE0 gave under 5 eV, which averaged 0.5 too wide. PBE0 was nearer above. Beyond 6.5 eV both fell short. The DFT code gives the levels and the moments, and our own scripts find the band edges among them."}, "notes": ["The DFT code calculated the crystal as relaxed in r²SCAN+rVV10, with no atom moved, in B3LYP, which has 20% exact exchange at every range, with parameters fitted to molecules."], "structure": {"cell": {"a": 7.676, "b": 12.216, "c": 17.966}, "sites": [["Cs", "4a", 0.2353, 0.1836, 0.1594], ["Cs", "4a", 0.2468, 0.1297, 0.5515], ["Hg", "4a", 0.0262, 0.9956, 0.3488], ["Sn", "4a", 0.0147, 0.4787, 0.653], ["Sn", "4a", 0.2318, 0.4242, 0.9845], ["Sn", "4a", 0.2364, 0.4487, 0.322], ["S", "4a", 0.0059, 0.1013, 0.7385], ["S", "4a", 0.0018, 0.614, 0.5518], ["S", "4a", 0.0246, 0.8815, 0.2283], ["S", "4a", 0.0334, 0.8687, 0.4617], ["S", "4a", 0.2305, 0.8625, 0.8528], ["S", "4a", 0.2316, 0.6282, 0.1594], ["S", "4a", 0.2365, 0.6178, 0.9506], ["S", "4a", 0.2421, 0.6422, 0.3575]], "relaxed_in": "r²SCAN+rVV10", "starting_structure": "a measured one from the Crystallography Open Database"}, "values": {"band_gap_by_B3LYP_in_eV": 2.88}, "notes_on_the_results": {"notes": ["Band gap (B3LYP): 2.88 eV, direct, at Γ. r²SCAN+rVV10's own gap is 1.99 eV, and direct."]}, "run_times": {"this_calculation": ["B3LYP single point with band energies (56 atoms, 4 k-points, bands at 6 k-points): 7.7 min on 32 vCPUs (Intel Xeon)."]}}